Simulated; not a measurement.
{"formula": "ScMg2Au8", "space_group": "C2/m", "property": "optical response and colour of a metal", "method": {"name": "r²SCAN", "program": "our DFT code", "known_error": "In our tests on 21 metals, its reflectance near 633 nm missed the measured one by 4 percentage points in the median, but by 19 to 28 in copper, TiN and AuAl₂, and in an earlier test by 38 in VN."}, "notes": ["The spectrum is that of independent particles, without local fields or spin–orbit coupling. The free electrons' damping isn't calculated, but taken as 0.1 eV. The transitions between bands are smeared by 0.1 eV, and their lifetimes, which would smooth peaks and dips, are left out.", "A reflectance is a flat surface's at normal incidence, and the colour is that of its mirror reflection in daylight. They and ε are means over polarisations. The film is free-standing and has that mean ε, and the sunlight is AM1.5G. The sphere is far smaller than the wavelength, and a value for a range is a mean over photon energy.", "r²SCAN puts the filled d bands of Au too high, so any transitions from them begin too low, in a true metal by some tenths of an eV.", "The lowest plasmon is taken as the first energy at which ε₁ rises through zero with an ε₂ under 2, or under 5 if that zero is sharp."], "values": {"unscreened_plasma_energy_of_free_electrons_eV": 5.01, "least_unscreened_plasma_energy_over_polarisations_eV": 4.85, "polarisation_of_plasmon_and_onset": "none, as they are those of the mean ε", "lowest_plasmon_eV": null, "interband_onset_eV": null, "reflectance_percent": {"450 nm": 55, "550 nm": 64, "633 nm": 69, "650 nm": 69}, "permittivity_at_633_nm": {"ε1": -13, "ε2": 20}, "interband_ε2": {"0.5 eV": 70, "0.75 eV": 44, "1 eV": 46, "1.25 eV": 45, "1.5 eV": 34, "2 eV": 19, "3 eV": 11, "5 eV": 5.4}, "plasmonic_quality_−ε1/ε2_at_633_nm": 0.65, "colour_CIELAB": {"L*": 84, "a*": 1, "b*": 8, "C*": 8}, "sunlight_absorbed_by_an_opaque_piece_percent": 33, "daylight_through_a_10_nm_film_percent": 25, "width_of_hyperbolic_range_eV": 0.0, "absorption_of_a_small_sphere_in_water_um2_per_um3": {"400 to 700 nm": 18, "700 to 1350 nm": 3.6}, "mean_interband_ε2_from_800_to_2500_nm": 46}, "structure": {"cell": {"a": 14.788, "b": 4.11, "c": 6.642, "beta": 106.96}, "sites": [["Sc", "2a", 0, 0, 0], ["Mg", "4i", 0.2785, 0, 0.3457], ["Au", "4i", 0.1018, 0, 0.4525], ["Au", "4i", 0.1786, 0, 0.9082], ["Au", "4i", 0.3587, 0, 0.8079], ["Au", "4i", 0.4588, 0, 0.2719]], "relaxed_in": "r²SCAN", "starting_structure": "a calculated one from the Alexandria database"}, "ground_state": {"method": "r²SCAN", "program": "our DFT code", "energy_above_hull_meV_per_atom": 25, "magnetic_order": "none"}, "repeats": [{"of": "a metal's optical spectrum", "report": ["Where the record gives no value, any figure that this repeat has for it isn't a value either.", "Optical spectrum by independent particles, in VASP with r²SCAN, on the structure that r²SCAN relaxed in our DFT code, without local fields or spin–orbit coupling. It takes from our DFT code what the highest bands add to ε₁. The free electrons' damping isn't calculated, but taken as 0.1 eV. VASP smears the transitions by 0.25 eV, against 0.1 in our DFT code, so more of the lowest ones' absorption can show at 0.5 eV. VASP's usual k-meshes left some of the spectrum's values unsettled, so they are all from a denser run.", "The free electrons' plasma energy is 4.95 eV (5.1 along b, 4.9 at 4° from c and 4.8 nearly perpendicular to the bc plane). The mean ε₁ first rises through zero at 8.88 eV, but with an ε₂ of 2.6 that is too damped to count as a plasmon. With such a loss a zero counts only if its width is under a fifth of its energy, and this one's width is more than that energy. The mean ε has no plasmon up to 22 eV.", "The transitions between bands give a mean ε₂ of 70 at 0.5 eV, 46 at 1 eV, 19 at 2 eV, 10 at 3 eV and 5.4 at 5 eV. It is already over 1 at 0.3 eV, the lowest energy that is looked at, so no onset is given.", "At 633 nm (1.96 eV) the mean ε is −13 + 20i, so that −ε₁/ε₂ is 0.64, and a flat surface reflects 68%, as a mean over polarisations. With the polarisation, the reflectance runs from 64 to 73%, a contrast of 9 points.", "It reflects 57% at 450 nm, 64% at 550 nm and 69% at 650 nm. In daylight that is a lightness L* of 84, with a* = 0 (red is positive and green negative) and b* = 7 (yellow is positive and blue negative), for a chroma of 7.", "An opaque piece absorbs 33% of sunlight (AM1.5G), and a free film 10 nm thick, with its ε averaged over directions, would pass 25% of daylight.", "A sphere of it in water, far smaller than the wavelength, has a cross-section for absorption, in μm² for each μm³, of 18 from 400 to 700 nm and 3.6 from 700 to 1350 nm, as means over photon energy. It has no strong, clear peak between 0.5 and 5 eV, but rises to 91 by 5 eV. The sphere's plasmon needs ε₁ near −3.5 and a small ε₂.", "From 800 to 2500 nm the transitions between bands give a mean ε₂ of 48. Within that range their ε₂ is 70 at 0.5 eV, 52 at 0.75 eV, 46 at 1 eV, 42 at 1.25 eV and 35 at 1.5 eV.", "Between 0.3 and 8 eV, ε₁ has opposite signs for two polarisations over no range that is 0.05 eV wide, so it isn't hyperbolic.", "These values are from the mean of the spectra on several k-meshes, whose plasma energies are 4.8, 5.0 and 5.1 eV."]}], "notes_on_the_results": {"notes": ["The free electrons' plasma energy is 5.01 eV (5.1 along b, 5.0 at 39° from c and 4.9 at 23° from a). The mean ε₁ first rises through zero at 9.19 eV, but with an ε₂ of 2.5 that is too damped to count as a plasmon. With such a loss a zero counts only if its width is under a fifth of its energy, and this one's width is more than that energy. The mean ε has no plasmon up to 22 eV.", "The mean ε₂ of the transitions between bands is already over 1 at 0.3 eV, the lowest energy that is looked at, so no onset is given.", "At 633 nm, depending on the polarisation, the reflectance runs from 64 to 73%, a contrast of 9 points.", "The absorption of a small sphere of it in water has no strong, clear peak between 0.5 and 5 eV, but rises to 91 μm² per μm³ by 5 eV. The sphere's plasmon needs ε₁ near −3.5 and a small ε₂.", "From 0.98 eV to 1.13 eV, ε₁ is negative for one polarisation and positive for another. But to count as hyperbolic it has to be larger in size than ε₂ in both, and no such range is 0.05 eV wide. Within that stretch it comes nearest at 1.04 eV, where ε is −22 + 45i at 38° from c and 1.9 + 50i along b."]}, "run_times": {"this_property": ["Our DFT code, r²SCAN single point with independent-particle optics (11 atoms, 360 k-points, 180-point k-mesh for the optics, 156 bands, k·p interpolation between the k-points): 58 s on 16 vCPUs (Intel Xeon)."]}}